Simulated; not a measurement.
{"formula": "Ca2Pt2In", "space_group": "Immm", "property": "electric field gradients and quadrupole couplings", "method": {"name": "r²SCAN", "program": "dft", "known_error": "These runs use's own PAW data, which differ from the ground state's."}, "notes": ["The gradients are for atoms at rest. Vzz is the tensor's principal value of largest size. A coupling is the size of eQVzz/h, for the isotope's tabulated quadrupole moment Q (Stone, IAEA, INDC(NDS)-0833, 2021).", "Spin–orbit coupling is left out, which can move the gradients at and beside Pt and In. In our tests it moved some heavy elements' by next to nothing, and Bi's in Bi₂Se₃ by over half.", "We haven't compared a gradient at Pt with measurement, so the known error doesn't cover it."], "caution": "Some of these results are doubtful; see the notes after them.", "structure": {"cell": {"a": 4.446, "b": 5.838, "c": 8.683}, "sites": [["Ca", "4i", 0, 0, 0.3013], ["Pt", "4g", 0, 0.2688, 0], ["In", "2b", 0, 0.5, 0.5]], "relaxed_in": "r²SCAN", "starting_structure": "a calculated one from the Alexandria database"}, "values": {"sites": {"Ca": {"Vzz_1e21_V_per_m2": -2.14, "asymmetry": 0.54, "isotope": "43Ca", "quadrupole_coupling_size_MHz": 2.11, "highest_NQR_line_MHz": 0.44}, "Pt": {"Vzz_1e21_V_per_m2": 29.6, "asymmetry": 0.92, "Vzz_axis": "along c"}, "In": {"Vzz_1e21_V_per_m2": 22.8, "asymmetry": 0.38, "isotope": "115In", "quadrupole_coupling_size_MHz": 426, "highest_NQR_line_MHz": 70.1}}}, "ground_state": {"method": "r²SCAN", "program": "dft", "energy_above_hull_meV_per_atom": 21, "magnetic_order": "none"}, "notes_on_the_results": {"notes": ["By Löwdin's projections in the DFT code, Pt's d orbitals hold 9.13 electrons, and dxy + dx²−y² − (dxz + dyz)/2 − dz² is −0.11, with z along the axis of Vzz. These counts move charge from anions to cations, so they compare only between sites with like neighbours, and to about 0.03 electron. A positive imbalance makes Vzz more positive, but uneven p orbitals, which aren't counted, often outweigh it.", "The gradient at Pt is what is left of large parts that cancel.", "At Ca and In, a coarser mesh of k-points may change the gradient by up to a quarter, or by 0.04 × 10²¹ V/m² where it is small.", "Where the asymmetry is near 1, Vzz's sign and axis say little.", "The remaining notes are on the crystal's structure and ground state.", "The crystal lies 21 meV per atom above another structure of this formula, one from the Materials Project in space group C2/c."]}, "run_times": {"this_property": ["r²SCAN single point with electric field gradients (5 atoms, 3,456 k-points): 24 s on 4 vCPUs (Intel Xeon).", "r²SCAN single point with electric field gradients on a coarser k-mesh as a check (5 atoms, 1,600 k-points): 64 s on 4 vCPUs (Intel Xeon).", "r²SCAN single point (5 atoms, 864 k-points): 39 s on 4 vCPUs (Intel Xeon).", "Together these used 8.5 vCPU-minutes."]}}